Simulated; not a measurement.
{"material": "VN on ZnSe(001)", "family": "semiconductors under one contact", "design": {"semiconductor": "ZnSe", "face": "(001)", "contact": "VN"}, "name": "VN on ZnSe(001)", "semiconductor": "ZnSe", "semiconductor_face": "(001)", "contact": "VN", "contact_structure": "rock salt", "contact_space_group": "Fm-3m", "spin": "none, so any magnetic order is left out", "terminating_element": null, "segregated_element": null, "method": "Periodic cells of alternating semiconductor and contact, each with two interfaces and its own orientation of the contact, which takes the strain. The learned potential PET-MAD chose each cell's endings and arrangement. Our DFT code then relaxed all but the semiconductor's middle in r²SCAN (PAW, 480 eV). A barrier joins r²SCAN's Fermi level to the bulk's HSE06 band edges through the electrostatic potential in that middle, with spin–orbit coupling in the valence edge. It and the interface energy are means of the cell's two interfaces. The interface energy is against the bulk semiconductor and a bulk supercell of the strained contact that is free to distort, at the chemical potentials given, which are in the middle of any range that is left free, and against the pure element for any added atoms. That supercell has the area in which the cell was searched, and is at least 8 Å thick. The interface energy with no reservoir has each cell at the potentials that favour it least, of those that the two crystals allow. A relaxation has settled once its forces are under 0.12 eV/Å and the next step promises under 0.03 eV, or once they are under 0.35 eV/Å and two steps have gained under 0.03 eV.", "check_against_measurements": {"summary": "The calculated electron barriers were compared with 84 published values, for cleanly laid metals and a few silicides on 16 semiconductors, and their difference between two semiconductors under one contact was 0.42 eV off (root mean square), or 0.38 eV without two partly finished cases. Diamond, SiC, GaN and ZnO were then set aside, as their barriers had been 0.6 to 1.2 eV off in separate checks of changing the contact, and on the other eleven it was 0.30 eV off, against 0.58 eV for predicting none, with barriers that were 0.16 eV too low on average, and nearly 0.4 eV on ZnS, ZnTe and CdTe. The difference between two contacts on one III–V crystal was worse than predicting none, and so was that between two nitrides or other such compounds on Si or Ge. On Ge, counting a later comparison, six of the seven contacts that were calculated under 0.35 eV measure 0.49 to 0.60. The ordered alloys, InAs, GaSb, AlSb, AlP, BP, BAs, BeTe, CdSe, the polar faces of CdS, compound contacts on any of these but Si and Ge, hole barriers, interface energies and the effect of changing the face are unchecked.", "properties": {"electron barrier": {"bar": "missed, with an error in a change of 0.42 eV, against a bar of 0.40 and 1.50 for predicting no change, once two partly finished cases are counted", "least_change_taken_as_resolved": "0.45 eV"}}, "failed": {"a barrier's change between two contacts on one III–V crystal": "an error in a change of 0.22 eV, against a bar of 0.40 and 0.17 for predicting no change", "a barrier's change between two nitrides or other such compounds on Si or Ge": "an error in a change of 0.36 eV, against a bar of 0.40 and 0.26 for predicting no change"}}, "notes": ["every interface is clean and at 0 K; the search lets the outer 3 to 4 Å of each crystal mix, which for a reactive metal can take up most or all of the contact, as that may be only 11 Å thick", "the search is short and can miss the lowest arrangement, and the barriers have no image lowering or band bending", "the k-mesh is shifted to leave out the zone's centre, so states at a band's very edge aren't sampled; a negative barrier means that the Fermi level lies in the band, and its size is rough", "VASP supplied the band edges' small steps from the k-mesh to the true extrema, and the spin–orbit shift"], "caution": "Some of these results are doubtful; see the notes after them.", "electron_barrier_eV": 1.19, "hole_barrier_eV": 1.1, "hse06_band_gap_eV": 2.29, "interface_energy_J_per_m2": 1.08, "interface_energy_with_no_reservoir_J_per_m2": 1.62, "values_are": "means over the cells", "cells_without_a_result": 0, "barrier_standard_error_eV": 0.25, "barrier_standard_error_is": "from these cells' scatter", "chemical_potentials_against_the_elements_eV": {"Zn": -0.85, "Se": -0.85, "V": -1.15, "N": -1.15}, "cells": [{"contact_face": "(100)", "contact_strains_percent": [-2.2, -2.2], "area_angstrom2": 64.2, "formula": "N56Se36V56Zn32", "electron_barrier_eV": 1.45, "hole_barrier_eV": 0.84, "interface_energy_J_per_m2": 1.09, "k_mesh": [4, 4, 1], "largest_force_eV_per_angstrom": 0.111, "relaxation_settled": true, "thickest_mixed_layer_angstrom": 0.0, "contact_atoms": 112, "contact_atoms_over_3.6_angstrom_from_the_semiconductors": 88, "structure_from_the_learned_potential": {"lattice_angstrom": [[8.015, 0.0, 0.0], [0.0, 8.015, 0.0], [-0.115, -0.007, 40.197]], "species": ["N", "N", "N", "N", "N", "N", "N", "N", "V", "V", "V", "V", "V", "V", "V", "V", "V", "V", "V", "V", "N", "N", "N", "N", "N", "V", "N", "V", "V", "V", "N", "N", "Se", "Se", "Se", "Se", "Zn", "Zn", "Zn", "Zn", "Se", "Se", "Se", "Se", "Zn", "Zn", "Zn", "Zn", "Se", "Se", "Se", "Se", "Zn", "Zn", "Zn", "Zn", "Se", "Se", "Se", "Se", "Zn", "Zn", "Zn", "Zn", "Se", "Se", "Se", "Se", "Zn", "Zn", "Zn", "Zn", "Se", "Se", "Se", "Se", "Zn", "Zn", "Zn", "Zn", "Se", "Se", "Se", "Se", "Zn", "Zn", "Zn", "Zn", "Se", "Se", "Se", "Se", "Zn", "Zn", "Zn", "Zn", "Se", "Se", "Se", "Se", "N", "N", "V", "V", "V", "V", "N", "N", "N", "N", "N", "N", "V", "V", "V", "V", "V", "V", "V", "V", "V", "V", "V", "V", "N", "N", "N", "N", "N", "N", "N", "N", "N", "N", "N", "N", "N", "N", "N", "N", "V", "V", "V", "V", "V", "V", "V", "V", "N", "N", "N", "N", "N", "N", "N", "N", "V", "V", "V", "V", "V", "V", "V", "V", "N", "N", "N", "N", "N", "N", "N", "N", "V", "V", "V", "V", "V", "V", "V", "V"], "cartesian_positions_angstrom": [[6.091, 4.009, -15.992], [6.091, 8.017, -15.992], [0.14, 1.991, -15.982], [2.083, 8.0, -15.99], [4.148, 2.004, -15.982], [2.083, 3.993, -15.99], [0.14, 5.998, -15.982], [4.148, 6.011, -15.983], [0.053, -0.014, -15.821], [4.061, 4.008, -15.822], [4.061, 0.0, -15.822], [0.053, 3.993, -15.821], [6.198, 6.016, -15.785], [2.191, 1.99, -15.784], [6.197, 2.009, -15.785], [2.191, 5.997, -15.785], [6.161, -0.006, -14.029], [6.161, 4.001, -14.029], [2.154, -0.011, -14.028], [2.154, 3.997, -14.028], [0.12, 8.009, -13.835], [4.127, 4.002, -13.836], [4.127, 8.009, -13.836], [0.12, 4.002, -13.835], [6.079, 6.007, -13.788], [4.029, 1.998, -13.767], [2.072, 1.996, -13.787], [0.022, 6.01, -13.767], [0.022, 2.003, -13.767], [4.029, 6.005, -13.766], [6.079, 2.0, -13.788], [2.072, 6.003, -13.787], [4.008, 2.002, -11.31], [0.002, 6.008, -11.31], [8.018, 2.0, -11.31], [4.009, 6.009, -11.31], [2.006, 2.004, -9.948], [6.013, 6.012, -9.95], [6.013, 2.005, -9.951], [2.005, 6.011, -9.95], [6.012, 4.008, -8.498], [6.012, 8.015, -8.499], [2.005, 4.009, -8.496], [2.005, -0.001, -8.497], [0.002, 4.008, -7.09], [4.01, 4.008, -7.09], [8.016, 0.0, -7.091], [4.01, 0.0, -7.091], [4.007, 6.011, -5.664], [4.007, 2.003, -5.663], [0.0, 6.011, -5.663], [0.0, 2.003, -5.663], [6.011, 2.004, -4.25], [6.011, 6.011, -4.25], [2.004, 2.004, -4.25], [2.004, 6.011, -4.25], [6.011, 4.007, -2.834], [6.011, 8.014, -2.834], [2.004, 4.007, -2.834], [2.004, 8.014, -2.834], [0.0, 8.014, -1.417], [0.0, 4.007, -1.417], [4.007, 8.014, -1.417], [4.007, 4.007, -1.417], [0.0, 2.004, 0.0], [0.0, 6.011, 0.0], [4.007, 2.004, 0.0], [4.007, 6.011, 0.0], [2.004, 6.011, 1.417], [2.004, 2.004, 1.417], [6.011, 6.011, 1.417], [6.011, 2.004, 1.417], [2.004, 8.014, 2.834], [2.004, 4.007, 2.834], [6.011, 8.014, 2.834], [6.011, 4.007, 2.834], [4.007, 4.007, 4.25], [4.007, 8.014, 4.25], [0.0, 4.007, 4.25], [0.0, 0.0, 4.25], [4.006, 6.011, 5.664], [4.006, 2.003, 5.664], [-0.002, 6.011, 5.664], [-0.001, 2.003, 5.664], [2.004, 2.003, 7.09], [6.011, 2.003, 7.091], [2.004, 6.01, 7.09], [6.011, 6.01, 7.091], [6.0, 4.006, 8.5], [1.993, -0.001, 8.497], [1.993, 4.006, 8.498], [6.0, 8.014, 8.498], [3.99, -0.001, 9.95], [7.998, 4.002, 9.951], [3.99, 4.006, 9.951], [7.998, 8.009, 9.949], [4.054, 6.011, 11.312], [0.052, 6.006, 11.311], [4.054, 2.002, 11.313], [0.052, 1.998, 11.311], [4.107, -0.006, 13.779], [0.102, 3.998, 13.779], [3.998, 6.016, 13.773], [-0.006, 6.005, 13.771], [3.998, 2.008, 13.773], [-0.005, 1.998, 13.771], [4.107, 4.001, 13.78], [0.102, 8.005, 13.779], [6.071, 6.001, 13.84], [2.064, 1.991, 13.848], [2.064, 5.998, 13.847], [6.072, 1.994, 13.84], [6.146, 3.996, 14.031], [2.137, 7.998, 14.035], [6.146, 8.003, 14.031], [2.137, 3.991, 14.036], [0.033, 3.989, 15.783], [4.038, 7.972, 15.784], [0.033, -0.019, 15.783], [4.038, 3.964, 15.785], [6.198, 5.987, 15.845], [2.186, 1.992, 15.861], [2.186, 6.0, 15.86], [6.199, 1.98, 15.845], [4.151, 1.971, 15.933], [0.139, 1.983, 15.946], [4.15, 5.979, 15.934], [0.138, 5.99, 15.946], [6.069, 7.991, 15.992], [2.06, 3.991, 15.996], [2.06, -0.016, 15.996], [6.069, 3.984, 15.992], [4.086, 4.008, 17.976], [2.024, 1.974, 18.037], [4.086, 8.014, 17.975], [2.024, 5.981, 18.036], [0.079, 3.973, 17.979], [6.032, 2.004, 18.024], [0.079, 7.98, 17.979], [6.032, 6.011, 18.025], [-0.02, 5.951, 18.027], [6.133, 4.044, 18.142], [-0.02, 1.943, 18.027], [6.133, 8.051, 18.141], [3.987, 6.035, 17.992], [2.127, 3.944, 18.148], [3.987, 2.028, 17.988], [2.127, 7.952, 18.148], [1.94, 4.103, 20.098], [0.076, 2.091, 20.062], [1.94, 8.11, 20.098], [0.076, 6.098, 20.062], [5.948, 3.889, 20.094], [4.081, 1.898, 20.05], [5.948, 7.896, 20.094], [4.082, 5.905, 20.051], [6.119, 5.876, 20.154], [3.919, 3.879, 20.06], [6.119, 1.868, 20.152], [3.919, 7.887, 20.058], [2.114, 6.126, 20.165], [-0.087, 4.119, 20.059], [2.113, 2.118, 20.168], [-0.087, 8.126, 20.06], [0.025, 3.972, 22.163], [5.981, 2.016, 22.207], [0.025, 7.979, 22.164], [5.981, 6.023, 22.208], [4.033, 4.015, 22.163], [1.974, 1.965, 22.217], [4.033, 8.022, 22.162], [1.974, 5.972, 22.215], [3.944, 6.045, 22.07], [2.076, 3.933, 22.058], [3.944, 2.037, 22.069], [2.075, 7.941, 22.058], [-0.066, 5.946, 22.069], [6.081, 4.056, 22.055], [-0.065, 1.939, 22.069], [6.082, 8.063, 22.055]]}, "structure_relaxed_in_r2scan": {"lattice_angstrom": [[8.015, 0.0, 0.0], [0.0, 8.015, 0.0], [0.019, -0.045, 40.269]], "species": ["N", "N", "N", "N", "N", "N", "N", "N", "V", "V", "V", "V", "V", "V", "V", "V", "V", "V", "V", "V", "N", "N", "N", "N", "N", "V", "N", "V", "V", "V", "N", "N", "Se", "Se", "Se", "Se", "Zn", "Zn", "Zn", "Zn", "Se", "Se", "Se", "Se", "Zn", "Zn", "Zn", "Zn", "Se", "Se", "Se", "Se", "Zn", "Zn", "Zn", "Zn", "Se", "Se", "Se", "Se", "Zn", "Zn", "Zn", "Zn", "Se", "Se", "Se", "Se", "Zn", "Zn", "Zn", "Zn", "Se", "Se", "Se", "Se", "Zn", "Zn", "Zn", "Zn", "Se", "Se", "Se", "Se", "Zn", "Zn", "Zn", "Zn", "Se", "Se", "Se", "Se", "Zn", "Zn", "Zn", "Zn", "Se", "Se", "Se", "Se", "N", "N", "V", "V", "V", "V", "N", "N", "N", "N", "N", "N", "V", "V", "V", "V", "V", "V", "V", "V", "V", "V", "V", "V", "N", "N", "N", "N", "N", "N", "N", "N", "N", "N", "N", "N", "N", "N", "N", "N", "V", "V", "V", "V", "V", "V", "V", "V", "N", "N", "N", "N", "N", "N", "N", "N", "V", "V", "V", "V", "V", "V", "V", "V", "N", "N", "N", "N", "N", "N", "N", "N", "V", "V", "V", "V", "V", "V", "V", "V"], "cartesian_positions_angstrom": [[6.009, 4.003, -15.987], [6.009, 8.01, -15.987], [-0.007, 2.002, -15.91], [2.001, 8.023, -15.988], [4.0, 2.005, -15.91], [2.001, 4.015, -15.989], [-0.007, 6.009, -15.91], [4.0, 6.013, -15.91], [-0.002, -0.005, -16.073], [4.005, 4.011, -16.066], [4.005, 0.003, -16.066], [-0.002, 4.002, -16.073], [6.001, 6.005, -15.764], [1.994, 2.015, -15.765], [6.002, 1.998, -15.765], [1.994, 6.022, -15.766], [6.01, 0.01, -14.053], [6.009, 4.018, -14.053], [2.004, -0.014, -14.055], [2.005, 3.992, -14.055], [-0.005, 8.012, -13.974], [4.003, 4.008, -13.971], [4.003, 8.015, -13.971], [-0.005, 4.005, -13.974], [6.007, 6.016, -13.728], [4.002, 1.996, -13.708], [2.0, 1.995, -13.729], [-0.005, 6.014, -13.712], [-0.003, 2.007, -13.713], [4.004, 6.004, -13.708], [6.007, 2.008, -13.73], [2.001, 6.002, -13.731], [3.993, 2.006, -11.291], [-0.014, 6.007, -11.293], [8.002, 2.001, -11.293], [3.993, 6.014, -11.291], [1.99, 2.003, -9.938], [5.999, 6.012, -9.939], [6.0, 2.006, -9.939], [1.99, 6.01, -9.939], [5.999, 4.008, -8.505], [5.999, 8.016, -8.506], [1.991, 4.008, -8.504], [1.991, -0.001, -8.505], [-0.011, 4.008, -7.086], [3.996, 4.007, -7.087], [8.003, 0.001, -7.087], [3.996, 0.0, -7.087], [4.007, 6.011, -5.668], [4.007, 2.003, -5.668], [-0.0, 6.012, -5.668], [-0.001, 2.004, -5.668], [6.011, 2.004, -4.25], [6.011, 6.011, -4.25], [2.004, 2.004, -4.25], [2.004, 6.011, -4.25], [6.011, 4.007, -2.834], [6.011, 8.014, -2.834], [2.004, 4.007, -2.834], [2.004, 8.014, -2.834], [0.0, 8.014, -1.417], [0.0, 4.007, -1.417], [4.007, 8.014, -1.417], [4.007, 4.007, -1.417], [0.0, 2.004, 0.0], [0.0, 6.011, 0.0], [4.007, 2.004, 0.0], [4.007, 6.011, 0.0], [2.004, 6.011, 1.417], [2.004, 2.004, 1.417], [6.011, 6.011, 1.417], [6.011, 2.004, 1.417], [2.004, 8.014, 2.834], [2.004, 4.007, 2.834], [6.011, 8.014, 2.834], [6.011, 4.007, 2.834], [4.007, 4.007, 4.25], [4.007, 8.014, 4.25], [0.0, 4.007, 4.25], [0.0, 0.0, 4.25], [4.007, 6.012, 5.669], [4.006, 2.004, 5.669], [-0.001, 6.012, 5.669], [-0.001, 2.004, 5.669], [2.002, 2.005, 7.088], [6.009, 2.005, 7.088], [2.002, 6.012, 7.088], [6.009, 6.012, 7.089], [6.01, 4.008, 8.507], [2.003, 0.001, 8.506], [2.003, 4.009, 8.506], [6.01, 8.016, 8.507], [4.008, 0.003, 9.94], [8.016, 4.01, 9.94], [4.008, 4.01, 9.94], [8.016, 8.017, 9.94], [4.003, 6.014, 11.294], [-0.008, 6.013, 11.294], [3.998, 2.006, 11.294], [-0.003, 2.006, 11.294], [4.001, 0.005, 13.73], [-0.007, 4.012, 13.729], [4.013, 6.02, 13.715], [0.003, 6.011, 13.715], [4.01, 2.004, 13.716], [0.007, 2.011, 13.716], [4.001, 4.013, 13.739], [-0.006, 8.019, 13.737], [6.01, 6.016, 13.973], [2.002, 2.009, 13.973], [2.002, 6.016, 13.97], [6.01, 2.008, 13.971], [6.007, 3.995, 14.048], [2.0, 8.002, 14.048], [6.005, 8.009, 14.048], [1.998, 4.003, 14.048], [0.004, 3.997, 15.766], [4.009, 8.002, 15.767], [0.005, -0.01, 15.77], [4.01, 3.994, 15.771], [6.002, 6.062, 16.071], [1.994, 2.06, 16.069], [1.994, 6.068, 16.065], [6.001, 2.055, 16.07], [4.004, 2.002, 15.913], [-0.003, 2.003, 15.912], [4.004, 6.01, 15.913], [-0.003, 6.01, 15.912], [6.015, 8.049, 15.974], [2.008, 4.046, 15.976], [2.009, 0.039, 15.977], [6.016, 4.041, 15.974], [3.995, 4.036, 17.918], [2.034, 1.961, 18.153], [3.995, 8.043, 17.916], [2.034, 5.969, 18.15], [-0.013, 4.036, 17.915], [6.042, 1.958, 18.153], [-0.013, 8.043, 17.916], [6.042, 5.965, 18.155], [0.039, 6.053, 17.988], [5.987, 3.94, 18.062], [0.04, 2.045, 17.988], [5.986, 7.945, 18.061], [4.047, 6.052, 17.991], [1.978, 3.94, 18.064], [4.047, 2.044, 17.99], [1.979, 7.949, 18.065], [2.041, 3.994, 20.122], [0.033, 1.964, 20.139], [2.041, 8.001, 20.123], [0.033, 5.971, 20.139], [6.048, 3.958, 20.123], [4.042, 1.967, 20.139], [6.048, 7.965, 20.123], [4.042, 5.975, 20.139], [6.049, 5.948, 20.354], [4.048, 3.957, 19.912], [6.049, 1.94, 20.353], [4.048, 7.964, 19.911], [2.044, 6.011, 20.35], [0.045, 3.953, 19.91], [2.045, 2.004, 20.351], [0.044, 7.96, 19.911], [0.036, 3.967, 22.111], [6.023, 1.98, 22.351], [0.036, 7.974, 22.112], [6.023, 5.987, 22.352], [4.044, 3.97, 22.116], [2.016, 1.936, 22.352], [4.044, 7.977, 22.115], [2.016, 5.944, 22.351], [4.012, 5.974, 22.279], [2.045, 3.929, 22.176], [4.012, 1.967, 22.279], [2.046, 7.937, 22.177], [0.009, 5.971, 22.28], [6.055, 3.994, 22.182], [0.009, 1.964, 22.28], [6.055, 8.001, 22.182]]}}, {"contact_face": "(100)", "contact_strains_percent": [-2.2, -2.2], "area_angstrom2": 80.3, "formula": "N68Se45V70Zn40", "electron_barrier_eV": 0.94, "hole_barrier_eV": 1.35, "interface_energy_J_per_m2": 1.07, "k_mesh": [4, 4, 1], "largest_force_eV_per_angstrom": 0.13, "relaxation_settled": true, "thickest_mixed_layer_angstrom": 0.0, "contact_atoms": 138, "contact_atoms_over_3.6_angstrom_from_the_semiconductors": 99, "structure_from_the_learned_potential": {"lattice_angstrom": [[4.007, 8.015, 0.0], [-8.015, 4.007, 0.0], [-3.614, 2.774, 40.383]], "species": ["N", "N", "N", "N", "N", "N", "N", "N", "V", "N", "N", "V", "V", "V", "V", "V", "V", "V", "V", "V", "V", "V", "V", "V", "V", "N", "V", "N", "V", "N", "N", "N", "N", "V", "V", "N", "N", "N", "V", "Se", "Se", "Se", "Se", "Se", "Zn", "Zn", "Zn", "Zn", "Zn", "Se", "Se", "Se", "Se", "Se", "Zn", "Zn", "Zn", "Zn", "Zn", "Se", "Se", "Se", "Se", "Se", "Zn", "Zn", "Zn", "Zn", "Zn", "Se", "Se", "Se", "Se", "Se", "Zn", "Zn", "Zn", "Zn", "Zn", "Se", "Se", "Se", "Se", "Se", "Zn", "Zn", "Zn", "Zn", "Zn", "Se", "Se", "Se", "Se", "Se", "Zn", "Zn", "Zn", "Zn", "Zn", "Se", "Se", "Se", "Se", "Se", "Zn", "Zn", "Zn", "Zn", "Zn", "Se", "Se", "Se", "Se", "Se", "Zn", "Zn", "Zn", "Zn", "Zn", "Se", "Se", "Se", "Se", "Se", "V", "N", "N", "V", "N", "V", "N", "N", "N", "N", "N", "V", "V", "N", "V", "V", "V", "V", "V", "V", "V", "V", "V", "V", "V", "V", "V", "V", "N", "V", "N", "N", "N", "N", "N", "N", "N", "N", "N", "N", "N", "N", "N", "N", "N", "N", "N", "N", "N", "V", "V", "V", "V", "V", "V", "V", "V", "V", "V", "N", "N", "N", "N", "N", "N", "N", "N", "N", "N", "V", "V", "V", "V", "V", "V", "V", "V", "V", "V", "N", "N", "N", "N", "N", "N", "N", "N", "N", "N", "V", "V", "V", "V", "V", "V", "V", "V", "V", "V"], "cartesian_positions_angstrom": [[4.0, 8.038, -16.114], [-1.96, 6.011, -16.08], [-1.68, 8.847, -16.016], [-2.395, 3.228, -16.051], [-5.219, 3.603, -16.043], [-4.417, 9.172, -16.04], [1.284, 8.42, -16.012], [0.436, 2.816, -16.044], [-0.003, 9.976, -16.132], [0.826, 5.656, -16.029], [-4.88, 6.429, -16.011], [-6.454, 5.211, -15.858], [-2.893, 10.477, -15.859], [-3.631, 4.874, -15.886], [-3.278, 7.513, -15.925], [-0.376, 7.347, -16.051], [-0.686, 4.41, -15.868], [2.474, 6.75, -15.837], [-1.159, 1.647, -15.856], [1.956, 4.059, -15.718], [-2.041, 5.985, -14.131], [-2.404, 3.195, -14.094], [-1.577, 8.796, -14.112], [-5.225, 3.606, -14.083], [1.209, 8.408, -14.091], [-2.808, 10.506, -13.91], [-4.364, 9.356, -13.931], [-0.427, 7.209, -14.038], [0.353, 2.69, -13.932], [-3.584, 4.765, -13.898], [-3.151, 7.659, -13.916], [-6.42, 5.14, -13.885], [-1.198, 1.515, -13.91], [-4.672, 6.405, -13.876], [0.691, 5.55, -13.889], [2.414, 6.877, -13.88], [-0.857, 4.346, -13.867], [2.01, 4.007, -13.777], [4.01, 8.007, -13.138], [-0.013, 9.992, -12.421], [-4.091, 10.155, -11.363], [0.086, 1.882, -11.372], [-4.158, 6.232, -11.34], [0.147, 5.938, -11.368], [-2.002, 5.997, -10.247], [-2.344, 10.009, -9.752], [-5.995, 6.012, -9.881], [1.977, 5.999, -9.882], [-1.653, 1.999, -9.752], [-1.986, 7.95, -8.594], [-2.018, 4.063, -8.598], [-6.0, 3.995, -8.474], [2.0, 8.021, -8.468], [-6.014, 8.014, -8.455], [-3.982, 7.988, -7.101], [-3.966, 3.986, -7.09], [-0.039, 8.04, -7.089], [-0.022, 4.038, -7.097], [-8.01, 4.008, -7.034], [0.0, 10.02, -5.668], [-3.996, 5.992, -5.68], [-4.002, 9.994, -5.673], [-0.005, 2.029, -5.673], [-0.012, 6.032, -5.679], [2.004, 6.011, -4.25], [-2.004, 2.004, -4.25], [-2.004, 6.011, -4.25], [-2.004, 10.018, -4.25], [-6.011, 6.011, -4.25], [2.004, 8.014, -2.834], [-2.004, 4.007, -2.834], [-2.004, 8.014, -2.834], [-6.011, 4.007, -2.834], [-6.011, 8.014, -2.834], [-4.007, 8.014, -1.417], [0.0, 0.0, -1.417], [0.0, 4.007, -1.417], [0.0, 8.014, -1.417], [-4.007, 4.007, -1.417], [-4.007, 10.018, 0.0], [0.0, 2.004, 0.0], [0.0, 6.011, 0.0], [0.0, 10.018, 0.0], [-4.007, 6.011, 0.0], [-2.004, 6.011, 1.417], [-2.004, 10.018, 1.417], [-6.011, 6.011, 1.417], [2.004, 6.011, 1.417], [-2.004, 2.004, 1.417], [-2.004, 8.014, 2.834], [-6.011, 4.007, 2.834], [-6.011, 8.014, 2.834], [2.004, 8.014, 2.834], [-2.004, 4.007, 2.834], [0.0, 4.007, 4.25], [0.0, 8.014, 4.25], [-4.007, 4.007, 4.25], [-4.007, 8.014, 4.25], [0.0, 0.0, 4.25], [0.019, 6.023, 5.68], [-0.023, 10.006, 5.679], [-3.985, 6.016, 5.671], [-4.009, 10.018, 5.666], [-0.026, 1.998, 5.673], [-6.012, 6.01, 7.034], [-1.978, 6.038, 7.098], [-2.029, 9.976, 7.09], [2.027, 6.051, 7.09], [-2.034, 1.978, 7.098], [-2.01, 4.007, 8.448], [-6.002, 8.021, 8.47], [-6.024, 3.997, 8.472], [-1.954, 8.033, 8.599], [1.945, 7.996, 8.599], [-0.012, 4.028, 9.869], [-4.008, 3.984, 9.88], [-4.013, 7.676, 9.766], [-0.001, 0.34, 9.764], [-0.005, 8.013, 10.24], [-0.18, 5.857, 11.342], [-3.806, 2.148, 11.348], [-4.143, 5.925, 11.372], [0.137, 2.096, 11.366], [-4.011, 10.0, 12.369], [-6.015, 6.01, 13.147], [-1.996, 4.008, 13.758], [-1.667, 6.87, 13.895], [-0.456, 5.335, 13.875], [-4.875, 4.403, 13.867], [-3.572, 2.706, 13.89], [0.878, 3.591, 13.9], [-2.34, 1.142, 13.917], [-4.492, 7.198, 13.928], [1.216, 6.431, 13.92], [-1.208, 9.586, 13.931], [-3.314, 5.627, 13.929], [-0.655, 2.352, 13.932], [-7.524, 4.804, 13.897], [2.424, 4.808, 14.075], [-6.428, 3.186, 14.058], [-2.828, 8.453, 14.085], [2.831, 7.575, 14.084], [0.004, 7.998, 14.113], [-2.055, 4.068, 15.721], [-1.552, 6.71, 15.887], [-4.459, 7.239, 15.872], [-4.74, 4.378, 15.815], [1.156, 6.459, 15.888], [-1.273, 9.669, 15.893], [-2.404, 1.199, 15.9], [0.372, 0.872, 15.851], [0.805, 3.51, 15.862], [-0.379, 5.154, 15.993], [-3.988, 9.979, 15.943], [-3.597, 2.794, 16.014], [-0.847, 2.442, 16.021], [-3.227, 5.63, 16.025], [2.363, 4.814, 16.046], [-6.424, 3.251, 16.025], [2.815, 7.606, 16.048], [-2.795, 8.366, 16.059], [-0.039, 8.047, 16.085], [-5.992, 5.989, 16.114], [-2.401, 1.172, 18.127], [1.17, 6.444, 18.032], [0.821, 3.589, 18.156], [0.349, 0.838, 18.022], [-1.208, 9.666, 18.088], [-1.611, 6.771, 18.086], [-2.013, 4.052, 17.978], [-3.976, 9.975, 18.009], [-4.415, 7.218, 18.148], [-4.815, 4.362, 18.069], [-2.707, 8.38, 18.22], [-3.3, 5.592, 18.205], [-3.51, 2.805, 18.189], [-0.105, 8.047, 18.232], [2.368, 4.875, 18.211], [-5.979, 5.949, 18.186], [-6.486, 3.265, 18.208], [-0.357, 5.15, 18.136], [-0.873, 2.463, 18.176], [2.839, 7.546, 18.22], [0.107, 7.99, 20.19], [-0.434, 5.232, 20.184], [-0.727, 2.389, 20.196], [2.772, 7.654, 20.258], [-2.894, 8.421, 20.186], [-3.119, 5.592, 20.174], [-3.688, 2.83, 20.171], [2.467, 4.764, 20.189], [-6.094, 6.023, 20.197], [-6.369, 3.168, 20.243], [-4.433, 7.087, 20.292], [-4.821, 4.508, 20.165], [-1.214, 9.496, 20.185], [-1.57, 6.927, 20.209], [0.799, 3.699, 20.351], [0.424, 0.693, 20.024], [-4.041, 10.11, 20.048], [-1.999, 3.9, 20.03], [-2.39, 1.336, 20.273], [1.269, 6.33, 20.073], [-1.616, 6.757, 22.294], [-2.0, 4.002, 22.207], [-2.436, 1.141, 22.324], [1.223, 6.386, 22.258], [-4.358, 7.216, 22.358], [-4.82, 4.386, 22.271], [-1.184, 9.617, 22.281], [0.76, 3.555, 22.383], [0.428, 0.806, 22.215], [-4.018, 9.97, 22.211], [-5.941, 6.06, 22.164], [-6.49, 3.178, 22.401], [-2.695, 8.389, 22.157], [-3.28, 5.582, 22.143], [-0.888, 2.352, 22.212], [2.877, 7.608, 22.412], [2.352, 4.719, 22.17], [-3.525, 2.783, 22.19], [-0.082, 7.969, 22.159], [-0.364, 5.194, 22.253]]}, "structure_relaxed_in_r2scan": {"lattice_angstrom": [[4.007, 8.015, 0.0], [-8.015, 4.007, 0.0], [-3.547, 2.682, 40.232]], "species": ["N", "N", "N", "N", "N", "N", "N", "N", "V", "N", "N", "V", "V", "V", "V", "V", "V", "V", "V", "V", "V", "V", "V", "V", "V", "N", "V", "N", "V", "N", "N", "N", "N", "V", "V", "N", "N", "N", "V", "Se", "Se", "Se", "Se", "Se", "Zn", "Zn", "Zn", "Zn", "Zn", "Se", "Se", "Se", "Se", "Se", "Zn", "Zn", "Zn", "Zn", "Zn", "Se", "Se", "Se", "Se", "Se", "Zn", "Zn", "Zn", "Zn", "Zn", "Se", "Se", "Se", "Se", "Se", "Zn", "Zn", "Zn", "Zn", "Zn", "Se", "Se", "Se", "Se", "Se", "Zn", "Zn", "Zn", "Zn", "Zn", "Se", "Se", "Se", "Se", "Se", "Zn", "Zn", "Zn", "Zn", "Zn", "Se", "Se", "Se", "Se", "Se", "Zn", "Zn", "Zn", "Zn", "Zn", "Se", "Se", "Se", "Se", "Se", "Zn", "Zn", "Zn", "Zn", "Zn", "Se", "Se", "Se", "Se", "Se", "V", "N", "N", "V", "N", "V", "N", "N", "N", "N", "N", "V", "V", "N", "V", "V", "V", "V", "V", "V", "V", "V", "V", "V", "V", "V", "V", "V", "N", "V", "N", "N", "N", "N", "N", "N", "N", "N", "N", "N", "N", "N", "N", "N", "N", "N", "N", "N", "N", "V", "V", "V", "V", "V", "V", "V", "V", "V", "V", "N", "N", "N", "N", "N", "N", "N", "N", "N", "N", "V", "V", "V", "V", "V", "V", "V", "V", "V", "V", "N", "N", "N", "N", "N", "N", "N", "N", "N", "N", "V", "V", "V", "V", "V", "V", "V", "V", "V", "V"], "cartesian_positions_angstrom": [[3.906, 8.129, -15.86], [-2.045, 6.121, -15.959], [-1.694, 8.933, -15.842], [-2.454, 3.272, -15.901], [-5.248, 3.659, -15.898], [-4.467, 9.24, -15.972], [1.181, 8.519, -15.862], [0.364, 2.914, -15.924], [-0.084, 10.06, -16.137], [0.776, 5.713, -15.91], [-4.9, 6.431, -15.894], [-6.542, 5.233, -15.991], [-2.983, 10.542, -15.893], [-3.577, 4.861, -15.728], [-3.339, 7.625, -15.795], [-0.451, 7.356, -15.976], [-0.837, 4.562, -15.726], [2.446, 6.858, -15.848], [-1.226, 1.755, -15.738], [1.959, 4.081, -15.656], [-2.115, 5.996, -13.957], [-2.424, 3.289, -13.919], [-1.695, 8.794, -13.968], [-5.306, 3.751, -13.971], [1.165, 8.421, -13.96], [-2.846, 10.574, -13.89], [-4.439, 9.429, -13.886], [-0.484, 7.273, -13.941], [0.297, 2.727, -13.85], [-3.704, 4.842, -13.75], [-3.218, 7.724, -13.741], [-6.521, 5.205, -13.829], [-1.294, 1.567, -13.776], [-4.777, 6.616, -13.8], [0.634, 5.566, -13.809], [2.377, 6.954, -13.796], [-0.911, 4.398, -13.664], [1.94, 4.077, -13.631], [3.961, 8.072, -13.133], [-0.14, 10.05, -12.245], [-4.107, 10.197, -11.353], [0.082, 1.895, -11.307], [-4.146, 6.494, -11.237], [0.126, 6.089, -11.302], [-2.016, 5.997, -10.224], [-2.234, 9.977, -9.88], [-5.971, 5.969, -9.859], [1.983, 5.954, -9.864], [-1.674, 1.984, -9.713], [-1.974, 7.968, -8.574], [-2.033, 4.062, -8.581], [-5.988, 3.948, -8.492], [2.001, 7.997, -8.446], [-6.03, 7.995, -8.421], [-3.974, 7.997, -7.111], [-3.981, 3.988, -7.087], [-0.037, 8.045, -7.083], [-0.041, 4.042, -7.086], [-7.998, 3.997, -7.049], [0.002, 10.025, -5.654], [-3.998, 5.999, -5.675], [-4.0, 9.996, -5.664], [-0.004, 2.018, -5.67], [-0.013, 6.034, -5.665], [2.004, 6.011, -4.25], [-2.004, 2.004, -4.25], [-2.004, 6.011, -4.25], [-2.004, 10.018, -4.25], [-6.011, 6.011, -4.25], [2.004, 8.014, -2.834], [-2.004, 4.007, -2.834], [-2.004, 8.014, -2.834], [-6.011, 4.007, -2.834], [-6.011, 8.014, -2.834], [-4.007, 8.014, -1.417], [0.0, 0.0, -1.417], [0.0, 4.007, -1.417], [0.0, 8.014, -1.417], [-4.007, 4.007, -1.417], [-4.007, 10.018, 0.0], [0.0, 2.004, 0.0], [0.0, 6.011, 0.0], [0.0, 10.018, 0.0], [-4.007, 6.011, 0.0], [-2.004, 6.011, 1.417], [-2.004, 10.018, 1.417], [-6.011, 6.011, 1.417], [2.004, 6.011, 1.417], [-2.004, 2.004, 1.417], [-2.004, 8.014, 2.834], [-6.011, 4.007, 2.834], [-6.011, 8.014, 2.834], [2.004, 8.014, 2.834], [-2.004, 4.007, 2.834], [0.0, 4.007, 4.25], [0.0, 8.014, 4.25], [-4.007, 4.007, 4.25], [-4.007, 8.014, 4.25], [0.0, 0.0, 4.25], [0.016, 6.021, 5.669], [-0.02, 10.007, 5.667], [-3.988, 6.02, 5.669], [-4.006, 10.018, 5.655], [-0.019, 1.996, 5.672], [-6.009, 6.015, 7.049], [-1.976, 6.045, 7.102], [-2.028, 9.98, 7.082], [2.028, 6.042, 7.079], [-2.037, 1.969, 7.098], [-2.002, 4.005, 8.42], [-5.994, 8.033, 8.478], [-6.017, 3.992, 8.466], [-1.939, 8.045, 8.582], [1.933, 7.978, 8.576], [-0.0, 4.054, 9.877], [-3.999, 3.964, 9.876], [-3.988, 7.703, 9.77], [-0.015, 0.337, 9.726], [0.0, 8.004, 10.272], [-0.449, 5.877, 11.292], [-3.628, 2.125, 11.291], [-4.143, 5.917, 11.339], [0.13, 2.089, 11.323], [-4.004, 9.962, 12.269], [-6.017, 5.986, 13.091], [-2.003, 3.98, 13.669], [-1.688, 6.833, 13.845], [-0.517, 5.236, 13.855], [-4.907, 4.421, 13.789], [-3.489, 2.731, 13.836], [0.891, 3.534, 13.812], [-2.326, 1.122, 13.811], [-4.53, 7.196, 13.864], [1.186, 6.375, 13.816], [-1.188, 9.594, 13.867], [-3.376, 5.644, 13.906], [-0.629, 2.309, 13.894], [-7.5, 4.766, 13.808], [2.379, 4.784, 13.995], [-6.406, 3.172, 13.97], [-2.82, 8.426, 14.017], [2.807, 7.544, 13.97], [0.002, 7.974, 14.009], [-2.011, 4.007, 15.686], [-1.517, 6.745, 15.836], [-4.413, 7.142, 15.83], [-4.769, 4.391, 15.779], [1.271, 6.48, 15.786], [-1.256, 9.518, 15.823], [-2.475, 1.224, 15.798], [0.41, 0.814, 15.787], [0.77, 3.553, 15.842], [-0.353, 5.177, 15.949], [-4.005, 9.984, 15.868], [-3.632, 2.8, 15.923], [-0.836, 2.39, 15.956], [-3.176, 5.589, 15.982], [2.394, 4.787, 15.951], [-6.399, 3.176, 15.928], [2.838, 7.629, 15.956], [-2.821, 8.339, 16.008], [0.007, 7.991, 16.032], [-6.004, 5.986, 16.031], [-2.407, 1.171, 17.999], [1.238, 6.453, 17.965], [0.808, 3.58, 18.063], [0.371, 0.823, 17.939], [-1.18, 9.636, 18.029], [-1.614, 6.775, 18.064], [-1.978, 4.028, 17.912], [-4.006, 9.965, 17.938], [-4.402, 7.156, 18.099], [-4.843, 4.324, 17.977], [-2.728, 8.413, 18.186], [-3.277, 5.505, 18.173], [-3.557, 2.82, 18.182], [-0.053, 8.001, 18.205], [2.359, 4.824, 18.149], [-5.995, 5.924, 18.126], [-6.495, 3.199, 18.199], [-0.314, 5.231, 18.117], [-0.891, 2.429, 18.18], [2.882, 7.604, 18.183], [0.115, 7.954, 20.132], [-0.47, 5.184, 20.133], [-0.694, 2.359, 20.193], [2.757, 7.587, 20.205], [-2.901, 8.38, 20.132], [-3.093, 5.542, 20.127], [-3.654, 2.76, 20.191], [2.504, 4.729, 20.11], [-6.086, 5.979, 20.141], [-6.33, 3.142, 20.228], [-4.405, 7.027, 20.294], [-4.783, 4.453, 20.058], [-1.206, 9.477, 20.098], [-1.582, 6.892, 20.27], [0.807, 3.692, 20.333], [0.435, 0.64, 19.952], [-3.99, 10.097, 19.973], [-2.002, 3.825, 19.927], [-2.34, 1.281, 20.056], [1.219, 6.236, 19.988], [-1.598, 6.72, 22.311], [-1.996, 3.968, 22.16], [-2.42, 1.135, 22.213], [1.208, 6.366, 22.24], [-4.383, 7.24, 22.353], [-4.793, 4.369, 22.23], [-1.199, 9.587, 22.245], [0.809, 3.498, 22.353], [0.454, 0.77, 22.122], [-4.032, 9.955, 22.136], [-5.891, 6.013, 22.081], [-6.5, 3.14, 22.361], [-2.748, 8.347, 22.1], [-3.264, 5.627, 22.09], [-0.795, 2.314, 22.253], [2.859, 7.594, 22.394], [2.319, 4.727, 22.066], [-3.538, 2.768, 22.342], [-0.096, 7.956, 22.048], [-0.35, 5.098, 22.175]]}}], "notes_on_the_results": {"notes": ["in cells 1 and 2 the two interfaces together are rich in the semiconductor's anions, as the search could choose among a face's endings and add atoms; a real contact with fewer to draw on could have another barrier", "at this strain the contact's ideal crystal is unstable, and distorts in the cell as it does in the bulk; the interface energy is rough, since a thin film needn't distort just as that bulk does, and each 0.03 eV an atom between them is worth about 0.4 J/m², or 39% of the interface energy", "the search could add or remove atoms at the chemical potentials given, as if from a reservoir, and the interface energy includes what that gained; had the two crystals been their only source, with pure elements left over, the same cells would give 1.62 J/m², or less if those elements reacted in turn", "the calculated gap is 0.2 to 0.4 eV narrower than the measured one"]}, "run_times": ["structure search with the learned potential PET-MAD, 4 runs (117 to 223 atoms): 699 to 1,141 s each on 16 vCPUs (AMD EPYC).", "r²SCAN relaxation in our DFT code, 2 runs (180 to 223 atoms): 911 to 1,829 s each on 16 vCPUs (AMD EPYC, Intel Xeon).", "r²SCAN single point in our DFT code (180 atoms): 1,653 s on 16 vCPUs (AMD EPYC).", "r²SCAN single point in our DFT code (223 atoms): 292 s on 60 vCPUs (AMD EPYC).", "r²SCAN single points of the bulk references in our DFT code (2 atoms): 15 s on 16 vCPUs (Intel Xeon).", "relaxation of the strained bulk contact with the learned potential PET-MAD, 2 runs (2 atoms): 16 to 17 s each on 4 vCPUs (AMD EPYC).", "relaxations of a shaken bulk supercell with the learned potential PET-MAD, 2 runs (64 to 80 atoms): 74 to 127 s each on 16 vCPUs (AMD EPYC).", "r²SCAN relaxation of a bulk supercell of the contact in our DFT code, 2 runs (64 to 80 atoms): 69 to 279 s each on 16 vCPUs (Intel Xeon).", "r²SCAN single point of a bulk supercell of the contact in our DFT code, 4 runs (64 to 80 atoms): 19 to 117 s each on 16 vCPUs (AMD EPYC, Intel Xeon)."]}